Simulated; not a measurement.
{"material": "A free film of brookite (Pbca) TiO2 with (010) faces, 7 layers of cations thick, at its crystal's own lattice, bare", "series": ["A free film of brookite (Pbca) TiO2 with (010) faces, at its crystal's own lattice, bare. What changes is the thickness."], "method": "Plane-wave PAW DFT in VASP 6.6.1, with static nuclei and a 600 eV cutoff, on a neutral periodic film of Ti28O56 with 14 Å of vacuum and a dipole correction. It was cut from the crystal's r²SCAN+rVV10 structure (indexed on a cell of 9.167, 5.441 and 5.123 Å at 90.0°, 90.0° and 90.0°), with a face of 5.123 × 9.167 Å at 90.0°. Energies are on a 2×1 k-mesh that is shifted off Γ. Levels are on a 2×2 one with Γ, which can miss a band's edge, and so are HSE06's energies, as differences from r²SCAN+rVV10's. One-shot HSE06 is HSE06's energy and levels on r²SCAN+rVV10's orbitals, without self-consistency. There is no vibrational energy, substrate or electrode. The learned potential PET-MAD, with an electrostatic term of ours, relaxed 1213 arrangements of a face on 3 cuts of the crystal, with the inside held, and then 25 whole films. With its steps, r²SCAN+rVV10 relaxed 1 structure. No larger cell was searched, and no other phase unless the film fell into it. Every atom was free, with no symmetry. The other functionals' values are single points on that structure and on its crystal's. By our own marks, a film keeps its phase if at most a twentieth of its middle layers' bonds break, as few are new, and as vectors they lie within 0.35 Å of the crystal's on average. A bond that moves by over 1.2 Å counts as broken.", "known_errors": ["r²SCAN+rVV10's bare surface energies, as means over Wulff shapes, against 17 measured on oxides, nearly all by calorimetry on powders: 28% off on average (our mark is 25%), and 7 are too large in size; the changes between them are 79% off (mark 50%), and 37 of 49 go the right way. This missed our marks. The measurements disagree too: monoclinic ZrO2 has 3.45 J/m² by its heat of solution (Radha et al., 2009), and 1.93 by that of adsorbing water (Drazin and Castro, 2015).", "r²SCAN+rVV10's shifts of the outer atoms, against 18 from diffraction on TiO2, Al2O3, MgO and ZnO: 64% off on average (our mark is 40%), and 12 are too large in size; 16 of 18 have the right sign. This missed our marks.", "The crystals' ionisation energies in HSE06, one-shot or self-consistent, against 9 from photoemission on oxides and GaN: 7% off on average (our mark is 10%), and 3 are too large in size; the changes between them are 71% off (mark 50%), and 24 of 27 go the right way. This missed our marks.", "A search with twice the effort, from another seed, found a lower form, by over 0.02 J/m², in 0 of 40 bare films that keep their phase. The largest gain was 0.00 J/m², or 0% of their mean surface energy.", "The records give the forms so found, but a film with no such start may have missed as much.", "In PBEsol, Quantum ESPRESSO's energies for each area differ from VASP's by 1.1% on average, in 82 of our bare films.", "On average over the 83 of our bare TiO2 films that had both, one-shot HSE06 differs from self-consistent HSE06 by 1.2% in the energy for each area, -0.04 eV (-0.4%) in the ionisation energy and +0.40 eV (+10.1%) in the gap.", "All these functionals put the anatase, brookite and α-PbO₂-type crystals under rutile, but calorimetry has the first two 27 and 7 meV per cation over it (Ranade et al., 2002), so comparisons of TiO2's phases are biased against rutile."], "thickness_at_the_crystal's_density_nm": 1.9, "r²SCAN+rVV10_phase": "Of the 96 bonds that its middle has as cut, it has broken 0, and it has made 0 new. As vectors they lie 0.04 Å from the crystal's. The coordination there is 5.7. So it keeps its phase.", "energies": {"about": "The film's energy over that of its crystal, for the area of its two faces, so it's their mean.", "surface_energy_J_per_m2": {"r²SCAN+rVV10": 1.283, "r²SCAN": 1.061, "PBEsol": 0.95, "LDA": 1.193, "one-shot HSE06": 0.908, "spread_as_percent_of_the_main_value": 29}, "the_compound's_usual_phase": "rutile (P4₂/mnm)", "the_film's_energy_over_that_phase's_crystal_meV_per_cation": {"r²SCAN+rVV10": 252.8, "r²SCAN": 193.4, "PBEsol": 156.9, "LDA": 218.1, "one-shot HSE06": 147.5}, "its_own_crystal's_part_of_that_meV_per_cation": {"r²SCAN+rVV10": -15.8, "r²SCAN": -28.7, "PBEsol": -41.9, "LDA": -31.7, "one-shot HSE06": -42.7}}, "r²SCAN+rVV10_stress": {"about": "The film's stress beyond its crystal's, as the mean of its two faces. It's positive where a face would shrink, and x is along the cell's first axis.", "surface_stress_N_per_m": {"xx": 0.78, "yy": -2.22, "xy": 0.0}}, "levels_eV": {"the_top's_vacuum_over_the_bottom's": {"r²SCAN+rVV10": -0.01, "r²SCAN": -0.01, "PBEsol": -0.01, "LDA": -0.01}, "about_the_edges": "Against the vacuum beside each face. The film's own edges are its last filled and first empty levels, wherever in the film they lie. The crystal's edges are those of the bulk, placed by the mean potential at the middle layers' cations, so they leave out surface states and confinement.", "the_film's_own_edges": {"r²SCAN+rVV10": {"top": {"ionisation_energy": 7.54, "electron_affinity": 4.54}, "bottom": {"ionisation_energy": 7.55, "electron_affinity": 4.55}, "gap": 3.01}, "one-shot HSE06": {"top": {"ionisation_energy": 8.24, "electron_affinity": 3.71}, "bottom": {"ionisation_energy": 8.25, "electron_affinity": 3.72}, "gap": 4.53}}, "the_crystal's_edges": {"r²SCAN+rVV10": {"top": {"ionisation_energy": 7.44, "electron_affinity": 4.72}, "bottom": {"ionisation_energy": 7.45, "electron_affinity": 4.73}, "gap": 2.72}, "one-shot HSE06": {"top": {"ionisation_energy": 8.13, "electron_affinity": 3.9}, "bottom": {"ionisation_energy": 8.14, "electron_affinity": 3.91}, "gap": 4.23}}}, "r²SCAN+rVV10_structure": {"about": "Coordinations are Hoppe's effective ones, with their weighted bond lengths. An anion's charge is Bader's, with its hydrogens'. A face's anions are those down to 1.2 Å under its outer layer of cations.", "space_group_within_0.05_A": "P2_1/c", "its_cut_leaves_two_like_faces": true, "the_crystal": {"coordination": 5.8, "bond_A": 1.943, "bader_charge_e": 2.35, "anions": ["16 O on 3 cations at 1.96 Å, -1.18 e"]}, "layers_of_cations_from_the_top": {"coordination": [4.5, 5.5, 5.7, 5.7, 5.7, 5.5, 4.5], "bond_A": [1.873, 1.932, 1.94, 1.941, 1.94, 1.932, 1.873], "bader_charge_e": [2.26, 2.33, 2.35, 2.35, 2.35, 2.33, 2.26]}, "spacings_between_them_A": [2.692, 2.721, 2.719, 2.72, 2.721, 2.692], "their_changes_from_the_crystal's_percent": [-1.0, 0.0, 0.0, 0.0, 0.0, -1.0], "each_face's_anions_and_any_foreign_ones_inside": {"top": ["4 O on 2 cations at 1.83 Å, -1.08 e", "4 O on 3 cations at 1.94 Å, -1.17 e"], "bottom": ["4 O on 2 cations at 1.83 Å, -1.08 e", "4 O on 3 cations at 1.94 Å, -1.17 e"]}, "cell_A": [[5.123, 0.0, 0.0], [0.0, 9.167, 0.0], [0.0, 0.0, 32.3]], "fractional_positions": {"O": "0.1096 0.4917 0.7828; 0.3911 0.9916 0.7828; 0.9287 0.7718 0.7756; 0.5721 0.2718 0.7756; 0.0666 0.2261 0.7353; 0.4343 0.7261 0.7353; 0.6979 0.0101 0.7247; 0.8032 0.5100 0.7247; 0.3105 0.5081 0.6935; 0.1905 0.0082 0.6935; 0.9433 0.7368 0.6902; 0.5576 0.2369 0.6902; 0.4574 0.7698 0.6496; 0.0435 0.2698 0.6496; 0.8190 0.9914 0.6426; 0.6818 0.4914 0.6426; 0.1850 0.4884 0.6092; 0.3158 0.9884 0.6092; 0.5413 0.2662 0.6038; 0.9597 0.7662 0.6038; 0.0379 0.2299 0.5655; 0.4631 0.7299 0.5655; 0.6847 0.0088 0.5589; 0.8165 0.5088 0.5589; 0.3164 0.5097 0.5251; 0.1847 0.0097 0.5251; 0.9628 0.7306 0.5189; 0.5381 0.2307 0.5189; 0.4629 0.7685 0.4811; 0.0381 0.2685 0.4811; 0.8163 0.9894 0.4749; 0.6846 0.4894 0.4749; 0.1844 0.4904 0.4411; 0.3163 0.9903 0.4411; 0.5379 0.2692 0.4345; 0.9630 0.7692 0.4345; 0.0412 0.2329 0.3962; 0.4596 0.7329 0.3962; 0.6851 0.0108 0.3908; 0.8159 0.5107 0.3908; 0.3190 0.5077 0.3574; 0.1818 0.0077 0.3574; 0.5435 0.2294 0.3504; 0.9572 0.7294 0.3504; 0.0576 0.2623 0.3098; 0.4431 0.7622 0.3098; 0.8102 0.9910 0.3065; 0.6904 0.4910 0.3065; 0.1977 0.4891 0.2753; 0.3028 0.9890 0.2753; 0.5665 0.2730 0.2647; 0.9340 0.7731 0.2647; 0.0719 0.2274 0.2244; 0.4285 0.7275 0.2244; 0.8910 0.5075 0.2172; 0.6095 0.0076 0.2172", "Ti": "0.8743 0.3671 0.7605; 0.6265 0.8672 0.7605; 0.0951 0.6402 0.7431; 0.4057 0.1402 0.7431; 0.6167 0.6263 0.6825; 0.8841 0.1262 0.6825; 0.1311 0.8674 0.6543; 0.3698 0.3674 0.6543; 0.8663 0.3702 0.5994; 0.6347 0.8702 0.5993; 0.3644 0.1280 0.5690; 0.1365 0.6280 0.5690; 0.6367 0.6290 0.5154; 0.8642 0.1290 0.5154; 0.1368 0.8701 0.4846; 0.3642 0.3701 0.4846; 0.8643 0.3711 0.4310; 0.6366 0.8711 0.4310; 0.3662 0.1289 0.4007; 0.1346 0.6289 0.4006; 0.8697 0.1317 0.3457; 0.6310 0.6318 0.3457; 0.3841 0.3728 0.3175; 0.1166 0.8729 0.3175; 0.9056 0.3590 0.2569; 0.5950 0.8590 0.2569; 0.3741 0.1320 0.2395; 0.1264 0.6320 0.2395"}}, "run_times": ["a crystal's r²SCAN+rVV10 relaxation in VASP, with steps from PET-MAD (24 atoms): 976 s on 16 vCPUs (Intel Xeon).", "a search of the faces with the learned potential PET-MAD, 3 runs (84 atoms): 246 to 1,443 s each on 16 vCPUs (AMD EPYC, Intel Xeon).", "a film's r²SCAN+rVV10 relaxation in VASP, with steps from PET-MAD (84 atoms): 2,742 s on 16 vCPUs (AMD EPYC).", "relaxations with the learned potential PET-MAD (84 atoms): 25 s on 8 vCPUs (Intel Xeon).", "a film's single points in VASP, in r²SCAN+rVV10, r²SCAN, PBEsol and the LDA, with Bader's charges by critic2 (84 atoms): 2,695 s on 16 vCPUs (AMD EPYC).", "a film's one-shot HSE06 single point in VASP, after one in r²SCAN+rVV10 (84 atoms): 3,114 s on 32 vCPUs (AMD EPYC).", "a crystal's single points in VASP, in r²SCAN+rVV10, r²SCAN, PBEsol and the LDA, with Bader's charges by critic2, 2 runs (6 to 24 atoms): 170 to 561 s each on 8 vCPUs (AMD EPYC).", "a crystal's one-shot HSE06 single point in VASP, after one in r²SCAN+rVV10, 2 runs (24 atoms): 275 to 318 s each on 16 vCPUs (AMD EPYC).", "a crystal's single points in VASP, in r²SCAN+rVV10, r²SCAN, PBEsol and the LDA, with Bader's charges by critic2 (24 atoms): 640 s on 16 vCPUs (AMD EPYC).", "a crystal's r²SCAN+rVV10 relaxation in VASP, with steps from PET-MAD (6 atoms): 218 s on 8 vCPUs (AMD EPYC).", "a crystal's one-shot HSE06 single point in VASP, after one in r²SCAN+rVV10 (6 atoms): 351 s on 8 vCPUs (AMD EPYC)."]}